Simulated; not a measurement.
{"formula": "La2Ir3Sb4", "space_group": "Pnma", "property": "surface energy and work function", "of": {"face": "(1 0 1)", "terminations": ["La, with LaSb at 0.81 Å, half a plane of Ir at 1.49 Å and Sb at 1.64 Å beneath it as cut", "half a plane of Ir, with Sb at 0.75 Å, La at 1.34 Å, La at 2.20 Å, Ir at 2.34 Å, 2 Sb at 2.59 Å, Sb at 2.86 Å, 2 Ir at 3.34 Å, Sb at 3.53 Å, Sb at 3.85 Å, 2 Ir at 4.05 Å, Sb at 4.53 Å, 2 Sb at 4.80 Å, Ir at 5.05 Å, La at 5.19 Å, La at 5.95 Å, La at 6.04 Å, Sb at 6.64 Å, LaSb at 6.76 Å, 2 Ir at 7.41 Å and Sb at 7.60 Å beneath it as cut"]}, "method": {"name": "r²SCAN on a slab", "program": "dft", "known_error": "In our r²SCAN tests, work functions were 0.2 eV too low on average and up to 0.7 (37 faces of 16 crystals), and five elements' mean surface energies within 21% of measurement; compounds' are untested."}, "notes": ["The surface stress is rough: in our test on one face of a metal, it went from 0.8 to 1.9 N/m with the mesh and the thickness.", "The cut isn't flat, but goes round some atoms.", "The slab's two sides differ, so its energy and stress are their means, and any pair of numbers is in the order of the terminations.", "The slab is bare and stoichiometric. A learned potential (PET-OMat) chose its cut and starting positions, from which r²SCAN relaxed it, with its middle held. A reconstruction may have been missed, and no other thickness was tried.", "The values leave out spin–orbit coupling."], "structure": {"cell": {"a": 16.373, "b": 4.622, "c": 11.043}, "sites": [["La", "4c", 0.005, 0.25, 0.2483], ["La", "4c", 0.2497, 0.25, 0.0868], ["Ir", "4c", 0.0565, 0.25, 0.9657], ["Ir", "4c", 0.0916, 0.25, 0.5562], ["Ir", "4c", 0.3193, 0.25, 0.7773], ["Sb", "4c", 0.1517, 0.25, 0.7746], ["Sb", "4c", 0.2066, 0.25, 0.3846], ["Sb", "4c", 0.3963, 0.25, 0.5624], ["Sb", "4c", 0.4319, 0.25, 0.9493]], "relaxed_in": "r²SCAN", "starting_structure": "a calculated one from the Materials Project", "slab": {"atoms": 72, "thickness_A": 18.3, "surface_cell": {"a": 4.62, "b": 19.75, "gamma": 90.0}}}, "values": {"mean_surface_energy_J_per_m2": 1.11, "work_function_eV": [3.02, 4.08], "mean_tensile_surface_stress_averaged_over_directions_N_per_m": 0.3, "outer_atoms_move_out_from_slab_middle_A": [{"La": -0.53}, {"Ir": -0.19}]}, "ground_state": {"method": "r²SCAN", "program": "dft", "energy_above_hull_meV_per_atom": 0, "magnetic_order": "none"}, "notes_on_the_results": {"notes": ["The cut breaks 16.4 La–Sb (3.29 to 3.87 Å), 15.3 La–Ir (3.23 to 3.70 Å) and 5.5 Ir–Sb (2.60 to 2.74 Å) bonds per nm², for the two new faces together.", "Another cut of this face gives 1.13 J/m², as the mean of its two sides."]}, "run_times": {"this_property": ["The learned potential PET-OMat, first guess at the structure, which DFT may not use (36 atoms): 14 s on 4 vCPUs (AMD EPYC).", "The learned potential PET-OMat, screening and relaxations of candidate slabs, 3 runs (at most 112 atoms): from 2.0 min (1 face) to 13 min (12 faces) on 16 vCPUs (AMD EPYC), summing to 17 min.", "r²SCAN relaxation in a fixed cell, 6 runs (cell with vacuum): from 66 s (36 atoms, 24 k-points, 7 steps) to 10 min (72 atoms, 16 k-points, 8 steps) on 16 vCPUs, summing to 22 min.", "r²SCAN single point, 9 runs: from 1.7 min (36 atoms, 60 k-points, cell with vacuum) to 5.2 min (72 atoms, 36 k-points, cell with vacuum) on 16 vCPUs (Intel Xeon), summing to 26 min.", "Together these used 17 vCPU-hours.", "These runs were for 6 cuts of its faces together."]}}